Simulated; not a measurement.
{"formula": "Pd3Cu3Zn2", "space_group": "Pmmm", "property": "orbital make-up of the electronic states", "method": {"name": "r²SCAN, with Löwdin's projections of the states", "program": "our DFT code", "known_error": "In our tests on 61 crystals, our DFT code and VASP agreed within 0.05 eV on a centre and 1 point on a share nine times in ten, but another choice of orbitals often changes a share by 10 to 60% of itself, and typically moves a centre by 0.1 eV, or by 0.3 for an early metal's d and 0.7 for a metal's p."}, "notes": ["Our DFT code projects the states on free atoms' orbitals, made orthogonal by Löwdin's method, and our own script averages over energy, so counts and shares are approximate.", "A shell's centre is the mean energy of the middle 80% of its filled states, over all its element's atoms, and its marks are the means around their 10% and 90% points. Its count includes its share of the bonds, so a formally empty shell has one too.", "In our tests against measurement (in arXiv:1505.05245 and arXiv:2007.11150), r²SCAN put the d states of Zn and Cd 1.6 to 3.2 eV too high.", "Energies are from the Fermi level, and states are counted down to −12 eV, or −17 for Zn 3d. A shell may have gaps between its marks, so its centre is a mean and needn't be a level. Weight in a distant band can pull a mark far out, and the centre too.", "Densities of states are of both spins, and are converged to about 5%, except beside narrow peaks and in dips. Those at the Fermi level are averaged over about 0.1 eV, so beside a steep edge they take in its tail."], "caution": "Some of these results are doubtful; see the notes after them.", "structure": {"cell": {"a": 3.878, "b": 3.978, "c": 6.853}, "sites": [["Pd", "1a", 0, 0, 0], ["Pd", "1c", 0, 0, 0.5], ["Pd", "1f", 0.5, 0.5, 0], ["Cu", "1h", 0.5, 0.5, 0.5], ["Cu", "2r", 0, 0.5, 0.2562], ["Zn", "2s", 0.5, 0, 0.2502]], "relaxed_in": "r²SCAN", "starting_structure": "a calculated one from the Alexandria database"}, "values": {"filled_shells": {"Pd 4d": {"electrons_per_atom": 9.5, "centre_eV": -3.02, "lower_mark_eV": -5.1, "upper_mark_eV": -1.2}, "Cu 3d": {"electrons_per_atom": 9.8, "centre_eV": -2.6, "lower_mark_eV": -4.1, "upper_mark_eV": -1.4}, "Zn 3d": {"electrons_per_atom": 10.0, "centre_eV": -7.29, "lower_mark_eV": -7.5, "upper_mark_eV": -6.5}}, "states_at_the_fermi_level_per_eV_per_atom": 0.26, "mean_states_per_eV_per_atom_in_ranges_from_the_fermi_level": {"−1.5 to 0 eV": 0.74, "−0.3 to 0 eV": 0.28, "0 to 0.3 eV": 0.23, "0 to 1.5 eV": 0.25}, "shares_at_the_fermi_level_percent": {"Pd 4d": 25, "Cu 3d": 12, "Zn 3d": 1, "the rest": 62}, "states_at_the_fermi_level_per_eV_per_atom_of_its_element": {"Pd 4d": 0.17, "Cu 3d": 0.083, "Zn 3d": 0.01}}, "ground_state": {"method": "r²SCAN", "program": "our DFT code", "energy_above_hull_meV_per_atom": 40, "magnetic_order": "none"}, "notes_on_the_results": {"notes": ["Within 1.5 eV of the Fermi level the density of states, per eV and atom and averaged over about 0.1 eV, is highest (1.48) at the lower end of that range. Within 1.5 eV of the Fermi level it is lowest (0.19) at +0.55 eV.", "The rest of the states lies in shells that aren't named, such as most elements' outer s, or in no orbital, as between the atoms. At the Fermi level it is so large that the named shells are a poor description. Most metals' empty p shells aren't projected on, so their neighbours' counts and shares take in part of that weight."]}, "run_times": {"this_property": ["Our DFT code, r²SCAN single point with density of states (8 atoms, 405 k-points, 2,890-point k-mesh for the density of states): 22 s on 16 vCPUs (AMD EPYC)."]}}